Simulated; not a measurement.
{"material": "RhPb on ZnSe(001)", "family": "metallic compounds on III–V and II–VI semiconductors", "design": {"semiconductor": "ZnSe", "face": "(001)", "contact": "RhPb"}, "name": "RhPb on ZnSe(001)", "semiconductor": "ZnSe", "semiconductor_face": "(001)", "contact": "RhPb", "contact_structure": "relaxed from COD 1537877", "contact_space_group": "P6/mmm", "spin": "none, so any magnetic order is left out", "terminating_element": null, "segregated_element": null, "method": "Periodic cells of alternating semiconductor and contact, each with two interfaces and its own orientation of the contact, which takes the strain. The learned potential PET-MAD chose each cell's endings and arrangement. Our DFT code then relaxed all but the semiconductor's middle in r²SCAN (PAW, 480 eV). A barrier joins r²SCAN's Fermi level to the bulk's HSE06 band edges through the electrostatic potential in that middle, with spin–orbit coupling in the valence edge. It and the interface energy are means of the cell's two interfaces. The interface energy is against the bulk semiconductor and the strained contact, whose strain energy is the learned potential's, at the chemical potentials given, which are in the middle of any range that is left free, and against the pure element for any added atoms. That with no reservoir has each cell at the potentials that favour it least, of those that the two crystals allow. A relaxation has settled once its forces are under 0.12 eV/Å and the next step promises under 0.03 eV, or once they are under 0.35 eV/Å and two steps have gained under 0.03 eV.", "check_against_measurements": {"summary": "This method failed its comparison with measurements on such contacts. Against 47 published barriers of cleanly laid contacts on III–V crystals, nearly all pure metals and two on an antimony-covered face, it was 0.30 eV off (root mean square), and 0.19 eV too low on average. The difference between two contacts on one crystal was 0.22 eV off, which is worse than the 0.17 eV of predicting none, though the difference between two semiconductors under one metal did beat that. These compounds, the ordered alloys and interface energies are unchecked. So these values are this method's, and aren't known to be a real contact's.", "properties": {}}, "notes": ["every interface is clean and at 0 K; the search lets the outer 3 to 4 Å of each crystal mix, which for a reactive metal can take up most or all of the contact, as that may be only 11 Å thick", "the search is short and can miss the lowest arrangement, and the barriers have no image lowering or band bending", "the k-mesh is shifted to leave out the zone's centre, so states at a band's very edge aren't sampled; a negative barrier means that the Fermi level lies in the band, and its size is rough", "VASP supplied the band edges' small steps from the k-mesh to the true extrema, and the spin–orbit shift", "the comparison with measurements above has no II–VI crystal; in a separate one, electron barriers on ZnS, ZnTe and CdTe were nearly 0.4 eV too low"], "caution": "Some of these results are doubtful; see the notes after them.", "electron_barrier_eV": 1.27, "hole_barrier_eV": 1.02, "hse06_band_gap_eV": 2.29, "interface_energy_J_per_m2": 0.67, "interface_energy_with_no_reservoir_J_per_m2": 1.22, "values_are": "means over the cells", "cells_without_a_result": 0, "barrier_standard_error_eV": 0.08, "barrier_standard_error_is": "from these cells' scatter", "chemical_potentials_against_the_elements_eV": {"Zn": -0.85, "Se": -0.85, "Rh": -0.15, "Pb": -0.15}, "cells": [{"contact_face": "(10-11)", "contact_strains_percent": [-0.7, -0.7], "area_angstrom2": 112.4, "formula": "Pb37Rh30Se62Zn55", "electron_barrier_eV": 1.18, "hole_barrier_eV": 1.11, "interface_energy_J_per_m2": 0.64, "rough_electron_barriers_at_the_semiconductors_upper_and_lower_faces_from_the_field_in_its_middle_eV": [0.96, 1.4], "k_mesh": [6, 2, 1], "largest_force_eV_per_angstrom": 0.041, "relaxation_settled": true, "thickest_mixed_layer_angstrom": 0.9, "contact_atoms": 67, "contact_atoms_over_3.6_angstrom_from_the_semiconductors": 44, "structure_from_the_learned_potential": {"lattice_angstrom": [[4.007, 4.007, 0.0], [-16.029, 12.022, 0.0], [8.861, -5.213, 37.56]], "species": ["Rh", "Rh", "Rh", "Rh", "Rh", "Rh", "Pb", "Pb", "Pb", "Pb", "Pb", "Rh", "Rh", "Pb", "Pb", "Pb", "Pb", "Rh", "Se", "Se", "Se", "Se", "Se", "Se", "Se", "Zn", "Zn", "Zn", "Zn", "Zn", "Zn", "Zn", "Se", "Se", "Se", "Se", "Se", "Se", "Se", "Zn", "Zn", "Zn", "Zn", "Zn", "Zn", "Zn", "Se", "Se", "Se", "Se", "Se", "Se", "Se", "Zn", "Zn", "Zn", "Zn", "Zn", "Zn", "Zn", "Se", "Se", "Se", "Se", "Se", "Se", "Se", "Zn", "Zn", "Zn", "Zn", "Zn", "Zn", "Zn", "Se", "Se", "Se", "Se", "Se", "Se", "Se", "Zn", "Zn", "Zn", "Zn", "Zn", "Zn", "Zn", "Se", "Se", "Se", "Se", "Se", "Se", "Se", "Zn", "Zn", "Zn", "Zn", "Zn", "Zn", "Zn", "Se", "Se", "Se", "Se", "Se", "Se", "Se", "Zn", "Zn", "Zn", "Zn", "Zn", "Zn", "Zn", "Se", "Se", "Se", "Se", "Se", "Se", "Se", "Zn", "Zn", "Zn", "Zn", "Zn", "Zn", "Pb", "Se", "Se", "Se", "Se", "Se", "Se", "Pb", "Pb", "Pb", "Rh", "Pb", "Rh", "Rh", "Pb", "Pb", "Pb", "Pb", "Pb", "Rh", "Rh", "Rh", "Rh", "Rh", "Rh", "Pb", "Pb", "Pb", "Rh", "Rh", "Rh", "Pb", "Pb", "Pb", "Pb", "Pb", "Pb", "Rh", "Rh", "Rh", "Rh", "Rh", "Rh", "Pb", "Pb", "Pb", "Rh", "Rh", "Rh", "Pb", "Pb", "Pb", "Pb", "Pb", "Pb"], "cartesian_positions_angstrom": [[-2.698, 6.283, -15.623], [-13.949, 13.749, -15.573], [-7.326, 11.04, -15.402], [-12.048, 15.75, -15.503], [-9.377, 9.014, -15.36], [-4.617, 4.251, -15.398], [-0.154, 5.716, -14.588], [-0.381, 2.18, -14.49], [-9.841, 11.476, -14.231], [-3.024, 8.541, -14.164], [-13.776, 11.532, -13.841], [-11.731, 13.478, -13.837], [-4.812, 10.561, -13.753], [-7.056, 8.724, -13.707], [-2.985, 4.478, -13.094], [2.492, 3.487, -13.067], [-10.801, 8.21, -12.924], [-0.219, 3.969, -12.574], [-8.098, 6.039, -11.384], [-3.966, 6.434, -11.453], [-8.017, 10.041, -11.319], [-11.964, 10.187, -11.356], [-11.99, 13.689, -11.299], [-0.012, 6.089, -11.309], [-0.058, 1.806, -11.28], [-5.98, 6.082, -10.101], [-9.95, 13.943, -9.949], [-6.012, 9.994, -9.905], [-2.065, 6.143, -9.939], [-14.058, 13.895, -9.903], [-10.036, 10.039, -9.865], [-2.043, 1.988, -9.868], [-6.008, 7.999, -8.507], [-1.996, 8.137, -8.534], [-2.019, 4.067, -8.548], [-10.009, 8.011, -8.487], [1.987, 3.935, -8.517], [-14.027, 11.923, -8.468], [-9.987, 12.012, -8.442], [-3.994, 8.04, -7.108], [-0.025, 4.012, -7.11], [-4.002, 4.042, -7.109], [-7.998, 8.01, -7.087], [3.98, 3.983, -7.084], [-12.019, 12.006, -7.067], [-7.976, 12.013, -7.052], [-12.018, 10.011, -5.644], [-4.009, 10.023, -5.657], [-8.01, 10.006, -5.653], [-0.001, 6.025, -5.684], [-4.001, 6.035, -5.668], [-12.028, 14.011, -5.653], [-0.008, 1.998, -5.678], [-6.011, 10.018, -4.25], [-2.004, 6.011, -4.25], [-6.011, 6.011, -4.25], [2.004, 2.004, -4.25], [-2.004, 2.004, -4.25], [-10.018, 10.018, -4.25], [-10.018, 14.025, -4.25], [-10.018, 8.014, -2.834], [-2.004, 8.014, -2.834], [-6.011, 8.014, -2.834], [2.004, 4.007, -2.834], [-2.004, 4.007, -2.834], [-10.018, 12.022, -2.834], [-14.025, 12.022, -2.834], [-4.007, 8.014, -1.417], [0.0, 4.007, -1.417], [-4.007, 4.007, -1.417], [-12.022, 12.022, -1.417], [0.0, 0.0, -1.417], [-8.014, 8.014, -1.417], [-8.014, 12.022, -1.417], [-4.007, 10.018, 0.0], [0.0, 6.011, 0.0], [-4.007, 6.011, 0.0], [-12.022, 14.025, 0.0], [0.0, 2.004, 0.0], [-8.014, 10.018, 0.0], [-12.022, 10.018, 0.0], [-2.004, 6.011, 1.417], [-14.025, 14.025, 1.417], [-2.004, 2.004, 1.417], [-10.018, 10.018, 1.417], [-10.018, 14.025, 1.417], [-6.011, 6.011, 1.417], [-6.011, 10.018, 1.417], [-2.004, 8.014, 2.834], [2.004, 4.007, 2.834], [-2.004, 4.007, 2.834], [-10.018, 12.022, 2.834], [-14.025, 12.022, 2.834], [-6.011, 8.014, 2.834], [-10.018, 8.014, 2.834], [0.0, 4.007, 4.25], [-12.022, 12.022, 4.25], [0.0, 0.0, 4.25], [-8.014, 8.014, 4.25], [-8.014, 12.022, 4.25], [-4.007, 4.007, 4.25], [-4.007, 8.014, 4.25], [-0.025, 6.014, 5.645], [-12.005, 14.012, 5.651], [-0.011, 2.008, 5.63], [-7.977, 10.023, 5.71], [-12.005, 10.012, 5.686], [-4.037, 6.008, 5.678], [-4.024, 10.028, 5.706], [-2.016, 2.003, 7.026], [-14.03, 14.016, 7.019], [-2.015, 5.972, 7.056], [-10.017, 13.985, 7.093], [-9.993, 10.082, 7.1], [-6.036, 6.036, 7.106], [-5.994, 10.082, 7.182], [2.005, 4.008, 8.403], [-14.115, 12.02, 8.418], [-2.017, 3.972, 8.469], [-1.999, 7.976, 8.5], [-10.006, 8.12, 8.587], [-10.033, 12.028, 8.597], [-5.905, 8.006, 8.608], [-3.885, 7.413, 9.869], [0.03, 3.888, 9.816], [-12.164, 12.092, 9.869], [-3.996, 3.816, 9.908], [-0.061, 0.032, 9.904], [-8.023, 12.244, 10.037], [-7.976, 7.802, 10.634], [-12.421, 14.078, 11.27], [0.016, 5.838, 11.28], [0.252, 1.986, 11.313], [-12.461, 10.213, 11.396], [-4.254, 5.678, 11.453], [-7.217, 10.44, 11.567], [-1.74, 2.845, 12.931], [-10.573, 12.204, 12.92], [-4.187, 9.34, 13.062], [-6.054, 11.182, 13.784], [-14.362, 11.879, 13.7], [-3.326, 4.817, 13.758], [-12.493, 14.035, 13.781], [-1.212, 6.609, 13.777], [1.532, 3.819, 14.24], [-11.741, 9.283, 14.22], [-8.231, 9.367, 14.196], [-5.295, 6.485, 14.331], [-0.905, 4.253, 15.378], [-7.696, 6.841, 15.409], [-2.894, 2.3, 15.394], [-5.661, 8.893, 15.433], [-12.155, 11.699, 15.417], [-10.2, 13.666, 15.426], [-3.408, 4.794, 16.514], [-12.735, 14.204, 16.502], [-10.153, 7.402, 16.5], [-5.387, 6.618, 17.139], [1.367, 4.055, 17.109], [-11.981, 9.418, 17.075], [-3.349, 8.626, 17.091], [-0.625, 2.025, 17.092], [-9.895, 11.306, 16.928], [-0.533, 5.91, 17.624], [-13.881, 11.337, 17.601], [-7.265, 8.522, 17.64], [-3.009, 6.416, 18.746], [3.671, 3.739, 18.793], [-9.736, 9.015, 18.714], [-4.955, 4.357, 18.802], [1.648, 1.753, 18.766], [-7.765, 11.062, 18.66], [-5.5, 6.851, 19.89], [1.182, 4.176, 19.958], [-12.235, 9.56, 19.787], [-7.407, 8.792, 20.35], [-0.728, 6.039, 20.453], [-14.03, 11.484, 20.424], [-5.494, 10.851, 20.459], [-2.737, 4.082, 20.486], [-12.138, 13.485, 20.498], [-2.568, 7.989, 21.025], [0.081, 1.287, 21.087], [-9.361, 10.649, 20.872]]}, "structure_relaxed_in_r2scan": {"lattice_angstrom": [[4.007, 4.007, 0.0], [-16.029, 12.022, 0.0], [8.879, -5.242, 37.567]], "species": ["Rh", "Rh", "Rh", "Rh", "Rh", "Rh", "Pb", "Pb", "Pb", "Pb", "Pb", "Rh", "Rh", "Pb", "Pb", "Pb", "Pb", "Rh", "Se", "Se", "Se", "Se", "Se", "Se", "Se", "Zn", "Zn", "Zn", "Zn", "Zn", "Zn", "Zn", "Se", "Se", "Se", "Se", "Se", "Se", "Se", "Zn", "Zn", "Zn", "Zn", "Zn", "Zn", "Zn", "Se", "Se", "Se", "Se", "Se", "Se", "Se", "Zn", "Zn", "Zn", "Zn", "Zn", "Zn", "Zn", "Se", "Se", "Se", "Se", "Se", "Se", "Se", "Zn", "Zn", "Zn", "Zn", "Zn", "Zn", "Zn", "Se", "Se", "Se", "Se", "Se", "Se", "Se", "Zn", "Zn", "Zn", "Zn", "Zn", "Zn", "Zn", "Se", "Se", "Se", "Se", "Se", "Se", "Se", "Zn", "Zn", "Zn", "Zn", "Zn", "Zn", "Zn", "Se", "Se", "Se", "Se", "Se", "Se", "Se", "Zn", "Zn", "Zn", "Zn", "Zn", "Zn", "Zn", "Se", "Se", "Se", "Se", "Se", "Se", "Se", "Zn", "Zn", "Zn", "Zn", "Zn", "Zn", "Pb", "Se", "Se", "Se", "Se", "Se", "Se", "Pb", "Pb", "Pb", "Rh", "Pb", "Rh", "Rh", "Pb", "Pb", "Pb", "Pb", "Pb", "Rh", "Rh", "Rh", "Rh", "Rh", "Rh", "Pb", "Pb", "Pb", "Rh", "Rh", "Rh", "Pb", "Pb", "Pb", "Pb", "Pb", "Pb", "Rh", "Rh", "Rh", "Rh", "Rh", "Rh", "Pb", "Pb", "Pb", "Rh", "Rh", "Rh", "Pb", "Pb", "Pb", "Pb", "Pb", "Pb"], "cartesian_positions_angstrom": [[-2.739, 6.312, -15.698], [-13.945, 13.742, -15.54], [-7.324, 11.045, -15.466], [-12.072, 15.758, -15.508], [-9.386, 9.009, -15.33], [-4.578, 4.184, -15.322], [-0.375, 5.739, -14.418], [-0.416, 2.191, -14.522], [-9.837, 11.462, -14.263], [-3.006, 8.634, -14.234], [-13.781, 11.551, -13.85], [-11.705, 13.471, -13.853], [-4.857, 10.616, -13.787], [-7.034, 8.708, -13.756], [-3.051, 4.384, -12.958], [2.481, 3.53, -13.07], [-10.901, 8.226, -12.945], [-0.199, 3.913, -12.549], [-8.127, 6.126, -11.41], [-3.978, 6.442, -11.415], [-7.999, 10.049, -11.37], [-11.951, 10.22, -11.318], [-12.019, 13.729, -11.312], [-0.004, 6.018, -11.226], [-0.05, 1.762, -11.248], [-6.028, 6.088, -10.116], [-9.962, 13.954, -9.955], [-6.016, 10.001, -9.917], [-2.101, 6.135, -9.891], [-14.05, 13.907, -9.875], [-10.007, 10.023, -9.865], [-2.001, 1.977, -9.814], [-6.016, 8.005, -8.515], [-2.004, 8.15, -8.53], [-2.026, 4.06, -8.512], [-10.002, 8.007, -8.484], [1.992, 3.926, -8.477], [-14.022, 11.924, -8.461], [-9.98, 12.014, -8.458], [-4.008, 8.043, -7.116], [-0.028, 4.011, -7.086], [-4.022, 4.046, -7.094], [-7.994, 8.009, -7.085], [3.996, 3.977, -7.069], [-12.007, 12.0, -7.075], [-7.976, 12.018, -7.057], [-12.015, 10.011, -5.645], [-4.008, 10.022, -5.657], [-8.01, 10.01, -5.655], [-0.003, 6.029, -5.678], [-4.002, 6.042, -5.667], [-12.023, 14.001, -5.652], [-0.007, 1.995, -5.67], [-6.011, 10.018, -4.25], [-2.004, 6.011, -4.25], [-6.011, 6.011, -4.25], [2.004, 2.004, -4.25], [-2.004, 2.004, -4.25], [-10.018, 10.018, -4.25], [-10.018, 14.025, -4.25], [-10.018, 8.014, -2.834], [-2.004, 8.014, -2.834], [-6.011, 8.014, -2.834], [2.004, 4.007, -2.834], [-2.004, 4.007, -2.834], [-10.018, 12.022, -2.834], [-14.025, 12.022, -2.834], [-4.007, 8.014, -1.417], [0.0, 4.007, -1.417], [-4.007, 4.007, -1.417], [-12.022, 12.022, -1.417], [0.0, 0.0, -1.417], [-8.014, 8.014, -1.417], [-8.014, 12.022, -1.417], [-4.007, 10.018, 0.0], [0.0, 6.011, 0.0], [-4.007, 6.011, 0.0], [-12.022, 14.025, 0.0], [0.0, 2.004, 0.0], [-8.014, 10.018, 0.0], [-12.022, 10.018, 0.0], [-2.004, 6.011, 1.417], [-14.025, 14.025, 1.417], [-2.004, 2.004, 1.417], [-10.018, 10.018, 1.417], [-10.018, 14.025, 1.417], [-6.011, 6.011, 1.417], [-6.011, 10.018, 1.417], [-2.004, 8.014, 2.834], [2.004, 4.007, 2.834], [-2.004, 4.007, 2.834], [-10.018, 12.022, 2.834], [-14.025, 12.022, 2.834], [-6.011, 8.014, 2.834], [-10.018, 8.014, 2.834], [0.0, 4.007, 4.25], [-12.022, 12.022, 4.25], [0.0, 0.0, 4.25], [-8.014, 8.014, 4.25], [-8.014, 12.022, 4.25], [-4.007, 4.007, 4.25], [-4.007, 8.014, 4.25], [-0.02, 6.014, 5.65], [-12.01, 14.012, 5.655], [-0.007, 2.009, 5.636], [-7.977, 10.023, 5.704], [-12.012, 10.016, 5.681], [-4.031, 6.007, 5.673], [-4.021, 10.028, 5.703], [-2.01, 2.01, 7.033], [-14.029, 14.025, 7.035], [-2.015, 5.986, 7.058], [-10.02, 13.983, 7.092], [-9.998, 10.089, 7.084], [-6.027, 6.025, 7.097], [-5.998, 10.074, 7.174], [2.008, 4.019, 8.415], [-14.108, 12.016, 8.418], [-2.016, 3.988, 8.468], [-1.993, 7.984, 8.504], [-10.037, 8.132, 8.548], [-10.043, 12.026, 8.599], [-5.873, 7.994, 8.583], [-3.86, 7.439, 9.914], [0.023, 3.923, 9.82], [-12.173, 12.084, 9.875], [-3.987, 3.847, 9.912], [-0.049, 0.025, 9.913], [-8.036, 12.231, 10.05], [-7.965, 7.785, 10.528], [-12.447, 14.071, 11.266], [0.026, 5.879, 11.298], [0.276, 2.009, 11.28], [-12.484, 10.199, 11.46], [-4.229, 5.684, 11.476], [-7.098, 10.391, 11.441], [-1.728, 2.778, 12.939], [-10.557, 12.184, 12.799], [-4.213, 9.372, 13.001], [-6.14, 11.186, 13.784], [-14.347, 11.882, 13.715], [-3.294, 4.806, 13.774], [-12.446, 14.039, 13.779], [-1.228, 6.631, 13.794], [1.555, 3.858, 14.232], [-11.792, 9.275, 14.269], [-8.164, 9.244, 14.0], [-5.277, 6.489, 14.343], [-0.893, 4.221, 15.345], [-7.706, 6.874, 15.357], [-2.951, 2.369, 15.407], [-5.634, 8.909, 15.433], [-12.162, 11.693, 15.376], [-10.228, 13.613, 15.456], [-3.411, 4.823, 16.538], [-12.795, 14.189, 16.495], [-10.168, 7.418, 16.492], [-5.485, 6.566, 17.146], [1.412, 4.126, 17.098], [-11.921, 9.481, 17.107], [-3.402, 8.654, 17.067], [-0.64, 2.024, 17.026], [-9.967, 11.382, 17.02], [-0.545, 5.92, 17.618], [-13.906, 11.306, 17.573], [-7.274, 8.545, 17.601], [-3.02, 6.566, 18.667], [3.659, 3.546, 18.873], [-9.724, 8.914, 18.776], [-4.825, 4.367, 18.891], [1.474, 1.714, 18.638], [-7.853, 11.053, 18.606], [-5.486, 6.845, 19.899], [1.165, 4.138, 19.925], [-12.21, 9.554, 19.799], [-7.337, 8.812, 20.326], [-0.784, 5.963, 20.442], [-13.996, 11.515, 20.412], [-5.407, 10.762, 20.373], [-2.723, 4.04, 20.512], [-12.128, 13.424, 20.466], [-2.552, 7.982, 21.011], [0.065, 1.256, 21.046], [-9.346, 10.619, 20.887]]}}, {"contact_face": "(10-10)", "contact_strains_percent": [-0.7, -4.7], "area_angstrom2": 96.3, "formula": "Pb40Rh34Se54Zn48", "electron_barrier_eV": 1.2, "hole_barrier_eV": 1.09, "interface_energy_J_per_m2": 0.61, "k_mesh": [6, 2, 1], "largest_force_eV_per_angstrom": 0.078, "relaxation_settled": true, "thickest_mixed_layer_angstrom": 0.0, "contact_atoms": 74, "contact_atoms_over_3.6_angstrom_from_the_semiconductors": 58, "structure_from_the_learned_potential": {"lattice_angstrom": [[4.007, 4.007, 0.0], [-12.022, 12.022, 0.0], [4.293, -4.297, 41.236]], "species": ["Rh", "Rh", "Rh", "Rh", "Rh", "Rh", "Rh", "Rh", "Pb", "Pb", "Pb", "Pb", "Pb", "Pb", "Pb", "Pb", "Rh", "Se", "Se", "Se", "Se", "Se", "Se", "Zn", "Zn", "Zn", "Zn", "Zn", "Zn", "Se", "Se", "Se", "Se", "Se", "Se", "Zn", "Zn", "Zn", "Zn", "Zn", "Zn", "Se", "Se", "Se", "Se", "Se", "Se", "Zn", "Zn", "Zn", "Zn", "Zn", "Zn", "Se", "Se", "Se", "Se", "Se", "Se", "Zn", "Zn", "Zn", "Zn", "Zn", "Zn", "Se", "Se", "Se", "Se", "Se", "Se", "Zn", "Zn", "Zn", "Zn", "Zn", "Zn", "Se", "Se", "Se", "Se", "Se", "Se", "Zn", "Zn", "Zn", "Zn", "Zn", "Zn", "Se", "Se", "Se", "Se", "Se", "Se", "Zn", "Zn", "Zn", "Zn", "Zn", "Zn", "Se", "Se", "Se", "Se", "Se", "Se", "Zn", "Zn", "Zn", "Zn", "Zn", "Zn", "Se", "Se", "Se", "Se", "Se", "Se", "Rh", "Pb", "Pb", "Pb", "Pb", "Pb", "Pb", "Pb", "Pb", "Rh", "Rh", "Rh", "Rh", "Rh", "Rh", "Rh", "Rh", "Pb", "Pb", "Pb", "Pb", "Pb", "Pb", "Pb", "Pb", "Rh", "Rh", "Rh", "Rh", "Pb", "Pb", "Pb", "Pb", "Rh", "Rh", "Rh", "Rh", "Rh", "Rh", "Rh", "Rh", "Pb", "Pb", "Pb", "Pb", "Pb", "Pb", "Pb", "Pb", "Rh", "Rh", "Rh", "Rh", "Pb", "Pb", "Pb", "Pb"], "cartesian_positions_angstrom": [[0.501, 0.825, -15.719], [-8.483, 9.801, -15.69], [2.627, 2.891, -15.678], [-2.476, 3.796, -15.533], [-3.378, 8.878, -15.533], [-5.495, 6.871, -15.447], [-0.451, 5.845, -15.502], [-6.459, 11.831, -15.468], [-6.864, 14.369, -14.608], [-0.945, 8.313, -14.376], [1.986, 5.333, -14.443], [-3.982, 11.394, -14.377], [-10.176, 13.647, -13.401], [-7.95, 11.39, -13.233], [-4.512, 7.976, -13.142], [-1.419, 4.506, -13.033], [3.676, 3.875, -13.012], [-4.022, 10.154, -11.444], [-3.913, 5.851, -11.438], [-0.175, 1.898, -11.354], [-0.029, 6.304, -11.355], [-7.929, 9.578, -11.254], [-7.954, 14.096, -11.256], [-1.977, 9.985, -10.036], [1.961, 1.992, -9.936], [-1.971, 6.09, -9.898], [-5.95, 10.034, -9.907], [1.843, 5.972, -9.866], [-9.922, 10.043, -9.903], [-5.962, 7.975, -8.543], [-2.006, 4.027, -8.519], [-2.018, 8.071, -8.491], [-6.004, 12.024, -8.49], [1.958, 3.976, -8.491], [-9.997, 12.032, -8.491], [-7.976, 8.004, -7.113], [-4.003, 4.024, -7.093], [3.999, 3.999, -7.104], [-4.011, 8.018, -7.072], [-0.034, 4.003, -7.063], [-7.998, 12.021, -7.065], [-8.009, 10.003, -5.672], [-8.014, 14.031, -5.664], [-4.004, 6.013, -5.66], [-4.008, 10.027, -5.666], [-0.006, 1.989, -5.669], [-0.004, 6.022, -5.67], [-2.004, 10.018, -4.25], [-6.011, 10.018, -4.25], [2.004, 6.011, -4.25], [-2.004, 6.011, -4.25], [-6.011, 14.025, -4.25], [2.004, 2.004, -4.25], [-6.011, 8.014, -2.834], [-6.011, 12.022, -2.834], [-2.004, 4.007, -2.834], [-2.004, 8.014, -2.834], [-10.018, 12.022, -2.834], [2.004, 4.007, -2.834], [0.0, 8.014, -1.417], [-4.007, 8.014, -1.417], [4.007, 4.007, -1.417], [0.0, 4.007, -1.417], [-4.007, 12.022, -1.417], [-8.014, 12.022, -1.417], [-4.007, 6.011, 0.0], [-4.007, 10.018, 0.0], [0.0, 2.004, 0.0], [0.0, 6.011, 0.0], [-8.014, 10.018, 0.0], [-8.014, 14.025, 0.0], [2.004, 6.011, 1.417], [-2.004, 6.011, 1.417], [-6.011, 14.025, 1.417], [2.004, 2.004, 1.417], [-2.004, 10.018, 1.417], [-6.011, 10.018, 1.417], [-2.004, 4.007, 2.834], [-2.004, 8.014, 2.834], [-10.018, 12.022, 2.834], [2.004, 4.007, 2.834], [-6.011, 8.014, 2.834], [-6.011, 12.022, 2.834], [4.007, 4.007, 4.25], [0.0, 4.007, 4.25], [-4.007, 12.022, 4.25], [-8.014, 12.022, 4.25], [0.0, 8.014, 4.25], [-4.007, 8.014, 4.25], [0.006, 2.003, 5.667], [0.002, 6.014, 5.66], [-8.012, 10.019, 5.664], [-8.033, 14.031, 5.673], [-3.997, 6.007, 5.671], [-4.024, 10.012, 5.668], [-10.022, 10.034, 7.063], [-2.009, 9.982, 7.061], [2.006, 6.006, 7.073], [-6.022, 10.008, 7.103], [-1.987, 6.01, 7.094], [1.99, 2.041, 7.114], [-6.008, 12.042, 8.49], [-6.046, 7.967, 8.487], [-10.02, 12.026, 8.492], [-1.95, 3.991, 8.495], [-1.986, 8.009, 8.518], [1.961, 4.054, 8.547], [-4.049, 7.849, 9.862], [-7.995, 12.118, 9.904], [0.011, 0.055, 9.913], [-4.026, 11.978, 9.931], [-3.933, 4.041, 9.901], [-0.035, 4.034, 10.04], [-8.451, 14.106, 11.262], [-7.947, 10.074, 11.258], [-4.124, 9.842, 11.335], [-3.722, 5.984, 11.356], [0.128, 1.987, 11.447], [-0.157, 6.103, 11.445], [-6.133, 9.675, 13.002], [-1.495, 8.586, 13.045], [1.965, 5.507, 13.15], [-6.622, 14.077, 13.223], [-4.355, 11.846, 13.398], [-4.672, 7.974, 14.424], [1.387, 2.013, 14.364], [-1.702, 5.05, 14.37], [-7.657, 11.159, 14.601], [-10.2, 11.559, 15.46], [-4.176, 5.536, 15.497], [0.867, 4.499, 15.454], [-1.136, 2.62, 15.536], [-2.219, 7.513, 15.561], [-7.106, 8.626, 15.683], [-5.173, 10.511, 15.705], [-8.223, 13.54, 15.697], [3.371, 4.085, 16.34], [0.318, 7.016, 16.29], [-2.643, 10.057, 16.383], [-5.657, 13.092, 16.487], [-0.144, 3.556, 18.016], [-3.129, 6.514, 18.023], [-6.123, 9.567, 18.146], [-9.2, 12.632, 18.109], [1.84, 5.554, 18.043], [-1.138, 8.534, 18.059], [-4.12, 11.59, 18.119], [-7.136, 14.654, 18.107], [3.352, 4.086, 19.744], [0.373, 7.058, 19.716], [-2.616, 10.067, 19.742], [-5.653, 13.111, 19.779], [-1.154, 2.557, 20.623], [-4.11, 5.572, 20.574], [-7.14, 8.586, 20.619], [-10.16, 11.614, 20.622], [0.855, 4.555, 20.608], [-2.108, 7.574, 20.617], [-5.14, 10.592, 20.612], [-8.153, 13.621, 20.657], [1.347, 2.075, 21.518], [-1.624, 5.053, 21.488], [-4.623, 8.071, 21.453], [-7.666, 11.108, 21.492], [1.861, 5.556, 23.213], [-1.083, 8.52, 23.124], [-4.152, 11.602, 23.081], [-7.2, 14.602, 23.214], [-0.158, 3.54, 23.192], [-3.083, 6.584, 23.125], [-6.139, 9.611, 23.115], [-9.198, 12.587, 23.178], [1.313, 2.027, 24.943], [-1.625, 5.073, 24.888], [-4.643, 8.063, 24.741], [-7.672, 11.087, 24.851]]}, "structure_relaxed_in_r2scan": {"lattice_angstrom": [[4.007, 4.007, 0.0], [-12.022, 12.022, 0.0], [4.252, -4.338, 41.366]], "species": ["Rh", "Rh", "Rh", "Rh", "Rh", "Rh", "Rh", "Rh", "Pb", "Pb", "Pb", "Pb", "Pb", "Pb", "Pb", "Pb", "Rh", "Se", "Se", "Se", "Se", "Se", "Se", "Zn", "Zn", "Zn", "Zn", "Zn", "Zn", "Se", "Se", "Se", "Se", "Se", "Se", "Zn", "Zn", "Zn", "Zn", "Zn", "Zn", "Se", "Se", "Se", "Se", "Se", "Se", "Zn", "Zn", "Zn", "Zn", "Zn", "Zn", "Se", "Se", "Se", "Se", "Se", "Se", "Zn", "Zn", "Zn", "Zn", "Zn", "Zn", "Se", "Se", "Se", "Se", "Se", "Se", "Zn", "Zn", "Zn", "Zn", "Zn", "Zn", "Se", "Se", "Se", "Se", "Se", "Se", "Zn", "Zn", "Zn", "Zn", "Zn", "Zn", "Se", "Se", "Se", "Se", "Se", "Se", "Zn", "Zn", "Zn", "Zn", "Zn", "Zn", "Se", "Se", "Se", "Se", "Se", "Se", "Zn", "Zn", "Zn", "Zn", "Zn", "Zn", "Se", "Se", "Se", "Se", "Se", "Se", "Rh", "Pb", "Pb", "Pb", "Pb", "Pb", "Pb", "Pb", "Pb", "Rh", "Rh", "Rh", "Rh", "Rh", "Rh", "Rh", "Rh", "Pb", "Pb", "Pb", "Pb", "Pb", "Pb", "Pb", "Pb", "Rh", "Rh", "Rh", "Rh", "Pb", "Pb", "Pb", "Pb", "Rh", "Rh", "Rh", "Rh", "Rh", "Rh", "Rh", "Rh", "Pb", "Pb", "Pb", "Pb", "Pb", "Pb", "Pb", "Pb", "Rh", "Rh", "Rh", "Rh", "Pb", "Pb", "Pb", "Pb"], "cartesian_positions_angstrom": [[0.516, 0.846, -15.841], [-8.46, 9.816, -15.709], [2.645, 2.87, -15.7], [-2.506, 3.776, -15.608], [-3.389, 8.848, -15.547], [-5.448, 6.93, -15.345], [-0.501, 5.772, -15.385], [-6.466, 11.824, -15.397], [-6.859, 14.401, -14.669], [-0.928, 8.346, -14.417], [2.016, 5.323, -14.513], [-3.953, 11.388, -14.415], [-10.21, 13.717, -13.415], [-7.929, 11.346, -13.211], [-4.348, 7.961, -13.098], [-1.349, 4.486, -13.028], [3.718, 3.902, -13.048], [-4.023, 10.157, -11.411], [-3.913, 5.821, -11.417], [-0.208, 1.961, -11.366], [-0.054, 6.31, -11.325], [-7.941, 9.56, -11.232], [-7.959, 14.068, -11.31], [-1.98, 9.985, -10.011], [1.95, 2.013, -9.969], [-1.974, 6.074, -9.87], [-5.953, 10.019, -9.889], [1.818, 5.989, -9.852], [-9.946, 10.025, -9.897], [-5.968, 7.969, -8.521], [-2.014, 4.027, -8.488], [-2.023, 8.065, -8.477], [-6.017, 12.014, -8.481], [1.958, 3.982, -8.495], [-10.009, 12.039, -8.517], [-7.987, 8.003, -7.108], [-4.012, 4.024, -7.08], [3.999, 3.998, -7.116], [-4.013, 8.018, -7.059], [-0.03, 3.998, -7.057], [-8.019, 12.022, -7.07], [-8.013, 10.006, -5.676], [-8.015, 14.032, -5.67], [-4.005, 6.015, -5.653], [-4.009, 10.026, -5.66], [-0.004, 1.983, -5.67], [-0.002, 6.017, -5.666], [-2.004, 10.018, -4.25], [-6.011, 10.018, -4.25], [2.004, 6.011, -4.25], [-2.004, 6.011, -4.25], [-6.011, 14.025, -4.25], [2.004, 2.004, -4.25], [-6.011, 8.014, -2.834], [-6.011, 12.022, -2.834], [-2.004, 4.007, -2.834], [-2.004, 8.014, -2.834], [-10.018, 12.022, -2.834], [2.004, 4.007, -2.834], [0.0, 8.014, -1.417], [-4.007, 8.014, -1.417], [4.007, 4.007, -1.417], [0.0, 4.007, -1.417], [-4.007, 12.022, -1.417], [-8.014, 12.022, -1.417], [-4.007, 6.011, 0.0], [-4.007, 10.018, 0.0], [0.0, 2.004, 0.0], [0.0, 6.011, 0.0], [-8.014, 10.018, 0.0], [-8.014, 14.025, 0.0], [2.004, 6.011, 1.417], [-2.004, 6.011, 1.417], [-6.011, 14.025, 1.417], [2.004, 2.004, 1.417], [-2.004, 10.018, 1.417], [-6.011, 10.018, 1.417], [-2.004, 4.007, 2.834], [-2.004, 8.014, 2.834], [-10.018, 12.022, 2.834], [2.004, 4.007, 2.834], [-6.011, 8.014, 2.834], [-6.011, 12.022, 2.834], [4.007, 4.007, 4.25], [0.0, 4.007, 4.25], [-4.007, 12.022, 4.25], [-8.014, 12.022, 4.25], [0.0, 8.014, 4.25], [-4.007, 8.014, 4.25], [0.007, 2.002, 5.656], [0.002, 6.012, 5.648], [-8.01, 10.016, 5.666], [-8.029, 14.026, 5.671], [-4.003, 6.008, 5.662], [-4.031, 10.013, 5.665], [-10.02, 10.008, 7.062], [-2.016, 9.982, 7.048], [2.005, 6.002, 7.051], [-6.023, 10.004, 7.109], [-1.988, 6.003, 7.072], [1.99, 2.029, 7.102], [-6.0, 12.026, 8.506], [-6.041, 7.961, 8.482], [-10.03, 12.011, 8.468], [-1.957, 3.985, 8.465], [-1.985, 8.0, 8.478], [1.955, 4.048, 8.511], [-4.032, 7.809, 9.831], [-8.015, 12.086, 9.884], [-0.0, 0.054, 9.874], [-4.005, 11.956, 9.952], [-3.944, 4.032, 9.858], [-0.038, 4.029, 9.996], [-8.485, 14.094, 11.212], [-7.988, 10.062, 11.288], [-4.063, 9.791, 11.338], [-3.716, 5.95, 11.318], [0.134, 1.984, 11.391], [-0.196, 6.1, 11.402], [-6.135, 9.69, 13.02], [-1.539, 8.625, 12.997], [1.943, 5.606, 13.067], [-6.694, 14.064, 13.182], [-4.335, 11.795, 13.385], [-4.713, 7.98, 14.473], [1.352, 2.009, 14.384], [-1.691, 5.034, 14.369], [-7.658, 11.13, 14.643], [-10.236, 11.522, 15.366], [-4.256, 5.472, 15.377], [0.899, 4.516, 15.316], [-1.192, 2.575, 15.512], [-2.246, 7.473, 15.546], [-7.159, 8.608, 15.673], [-5.185, 10.495, 15.803], [-8.235, 13.532, 15.687], [3.353, 4.067, 16.375], [0.294, 6.997, 16.333], [-2.651, 10.028, 16.425], [-5.678, 13.088, 16.533], [-0.19, 3.55, 17.891], [-3.135, 6.478, 17.948], [-6.111, 9.596, 18.166], [-9.183, 12.654, 18.084], [1.736, 5.442, 18.072], [-1.19, 8.462, 18.107], [-4.011, 11.69, 18.166], [-7.163, 14.649, 18.148], [3.393, 4.156, 19.786], [0.439, 7.094, 19.754], [-2.57, 10.089, 19.782], [-5.619, 13.157, 19.828], [-0.949, 2.768, 20.376], [-3.939, 5.708, 20.407], [-7.174, 8.527, 20.818], [-10.034, 11.767, 20.494], [1.064, 4.763, 20.951], [-1.946, 7.704, 20.85], [-5.191, 10.552, 20.507], [-8.027, 13.778, 20.889], [1.384, 2.144, 21.572], [-1.557, 5.095, 21.542], [-4.571, 8.099, 21.5], [-7.636, 11.147, 21.543], [1.843, 5.514, 23.439], [-1.082, 8.531, 23.263], [-4.128, 11.611, 23.159], [-7.233, 14.596, 23.349], [-0.273, 3.435, 23.256], [-3.103, 6.539, 23.182], [-6.039, 9.706, 23.164], [-9.246, 12.55, 23.216], [1.285, 1.989, 24.985], [-1.654, 5.044, 24.956], [-4.657, 8.03, 24.799], [-7.707, 11.067, 24.902]]}}, {"contact_face": "(0001)", "contact_strains_percent": [-0.7, -4.4], "area_angstrom2": 80.3, "formula": "Pb32Rh27Se47Zn40", "electron_barrier_eV": 1.44, "hole_barrier_eV": 0.85, "interface_energy_J_per_m2": 0.75, "rough_electron_barriers_at_the_semiconductors_upper_and_lower_faces_from_the_field_in_its_middle_eV": [1.5, 1.38], "k_mesh": [6, 2, 1], "largest_force_eV_per_angstrom": 0.099, "relaxation_settled": true, "thickest_mixed_layer_angstrom": 1.8, "contact_atoms": 59, "contact_atoms_over_3.6_angstrom_from_the_semiconductors": 41, "structure_from_the_learned_potential": {"lattice_angstrom": [[4.007, 4.007, 0.0], [-12.022, 8.015, 0.0], [-2.378, 0.779, 41.238]], "species": ["Pb", "Pb", "Rh", "Rh", "Rh", "Rh", "Rh", "Pb", "Rh", "Rh", "Rh", "Rh", "Se", "Pb", "Pb", "Pb", "Pb", "Pb", "Se", "Se", "Se", "Se", "Se", "Zn", "Zn", "Zn", "Zn", "Zn", "Se", "Se", "Se", "Se", "Se", "Zn", "Zn", "Zn", "Zn", "Zn", "Se", "Se", "Se", "Se", "Se", "Zn", "Zn", "Zn", "Zn", "Zn", "Se", "Se", "Se", "Se", "Se", "Zn", "Zn", "Zn", "Zn", "Zn", "Se", "Se", "Se", "Se", "Se", "Zn", "Zn", "Zn", "Zn", "Zn", "Se", "Se", "Se", "Se", "Se", "Zn", "Zn", "Zn", "Zn", "Zn", "Se", "Se", "Se", "Se", "Se", "Zn", "Zn", "Zn", "Zn", "Zn", "Se", "Se", "Se", "Se", "Se", "Zn", "Zn", "Zn", "Zn", "Zn", "Se", "Se", "Se", "Se", "Se", "Pb", "Pb", "Pb", "Pb", "Pb", "Pb", "Se", "Rh", "Rh", "Pb", "Rh", "Rh", "Rh", "Rh", "Rh", "Rh", "Rh", "Pb", "Pb", "Pb", "Pb", "Pb", "Pb", "Pb", "Pb", "Rh", "Rh", "Rh", "Rh", "Rh", "Rh", "Rh", "Rh", "Rh", "Pb", "Pb", "Pb", "Pb", "Pb", "Pb", "Pb", "Pb", "Pb"], "cartesian_positions_angstrom": [[2.05, 3.556, -15.851], [-8.625, 6.243, -15.826], [-2.638, 2.253, -16.1], [-1.193, 6.932, -15.965], [-7.339, 10.9, -15.937], [-9.313, 8.895, -15.876], [-6.645, 8.272, -15.863], [-3.247, 4.987, -15.837], [-0.605, 4.302, -16.035], [-3.85, 7.668, -15.812], [-5.867, 5.637, -15.693], [0.016, 1.597, -15.711], [-1.315, 2.909, -14.124], [-11.123, 8.18, -13.536], [-5.151, 7.505, -13.453], [-5.82, 3.875, -13.493], [-8.054, 8.488, -13.232], [0.998, 4.066, -12.695], [-8.045, 5.99, -11.578], [-4.012, 5.762, -11.477], [-0.003, 6.181, -11.329], [-8.05, 10.322, -11.193], [0.036, 1.937, -11.164], [-6.033, 5.978, -10.085], [-2.047, 5.973, -9.982], [-5.907, 10.016, -9.99], [-2.063, 2.074, -9.842], [-10.01, 9.981, -9.742], [-6.001, 7.98, -8.601], [-2.041, 8.013, -8.579], [-2.019, 4.053, -8.45], [2.002, 4.045, -8.437], [-9.966, 7.946, -8.444], [-4.022, 8.002, -7.138], [-4.072, 4.028, -7.108], [-7.941, 7.992, -7.086], [-11.997, 8.007, -7.058], [-0.006, 4.031, -7.045], [0.003, 2.007, -5.655], [-8.007, 5.984, -5.675], [-8.007, 9.998, -5.662], [-0.008, 6.044, -5.657], [-4.018, 6.021, -5.676], [-6.011, 10.018, -4.25], [-2.004, 6.011, -4.25], [-6.011, 6.011, -4.25], [2.004, 2.004, -4.25], [-2.004, 2.004, -4.25], [-10.018, 8.014, -2.834], [-2.004, 8.014, -2.834], [-6.011, 8.014, -2.834], [2.004, 4.007, -2.834], [-2.004, 4.007, -2.834], [-4.007, 8.014, -1.417], [0.0, 4.007, -1.417], [-4.007, 4.007, -1.417], [-8.014, 8.014, -1.417], [0.0, 0.0, -1.417], [-8.014, 6.011, 0.0], [0.0, 6.011, 0.0], [-4.007, 6.011, 0.0], [-8.014, 10.018, 0.0], [0.0, 2.004, 0.0], [-2.004, 6.011, 1.417], [2.004, 2.004, 1.417], [-2.004, 2.004, 1.417], [-6.011, 6.011, 1.417], [-6.011, 10.018, 1.417], [-2.004, 8.014, 2.834], [2.004, 4.007, 2.834], [-2.004, 4.007, 2.834], [-6.011, 8.014, 2.834], [-10.018, 8.014, 2.834], [0.0, 4.007, 4.25], [-8.014, 8.014, 4.25], [0.0, 0.0, 4.25], [-4.007, 4.007, 4.25], [-4.007, 8.014, 4.25], [0.019, 6.001, 5.668], [-8.04, 10.028, 5.668], [-0.002, 2.002, 5.662], [-4.001, 6.01, 5.65], [-8.028, 6.014, 5.654], [-6.013, 6.018, 7.057], [-1.998, 5.971, 7.077], [-6.026, 10.064, 7.08], [-1.984, 1.969, 7.114], [1.979, 2.029, 7.118], [-5.976, 3.996, 8.436], [-6.065, 8.037, 8.447], [-1.985, 3.974, 8.51], [-10.05, 8.044, 8.526], [2.0, 4.001, 8.577], [-4.014, 8.048, 9.758], [-4.003, 3.83, 9.92], [-8.04, 8.171, 9.941], [-0.014, 4.063, 10.016], [-8.01, 11.969, 10.039], [-3.85, 6.001, 11.096], [-8.161, 6.035, 11.166], [-0.085, 2.007, 11.382], [-0.122, 5.994, 11.489], [-7.816, 10.025, 11.492], [-5.974, 5.933, 12.757], [1.976, 2.004, 13.37], [-5.153, 8.849, 13.938], [-1.367, 1.013, 13.852], [-2.423, 6.835, 13.844], [-3.231, 3.635, 13.848], [-8.027, 8.016, 14.497], [0.399, 1.689, 15.914], [-8.486, 6.349, 16.203], [-0.294, 4.38, 16.025], [-2.262, 2.382, 16.122], [-9.063, 9.061, 16.47], [-3.681, 7.754, 16.237], [-0.927, 7.075, 16.177], [-2.938, 5.117, 16.209], [2.303, 3.672, 16.355], [-6.412, 8.292, 16.445], [-7.085, 11.062, 16.258], [-5.66, 5.692, 16.218], [1.888, 2.191, 18.635], [-4.826, 8.86, 18.57], [-3.363, 3.508, 18.412], [-7.931, 7.885, 18.656], [-2.494, 6.653, 18.451], [-1.119, 1.271, 18.445], [0.334, 1.69, 20.813], [-6.319, 8.381, 20.906], [-0.946, 7.086, 20.667], [-8.985, 9.064, 20.941], [-3.641, 7.744, 20.758], [-2.297, 2.392, 20.726], [-8.341, 6.392, 20.916], [-2.958, 5.061, 20.666], [2.341, 3.737, 20.849], [-7.006, 11.055, 20.918], [-5.641, 5.731, 20.776], [-0.302, 4.397, 20.748], [1.841, 2.146, 23.099], [-4.726, 8.874, 23.144], [-3.416, 3.511, 22.991], [-7.828, 7.937, 23.2], [-2.493, 6.578, 22.922], [-1.25, 1.268, 23.132]]}, "structure_relaxed_in_r2scan": {"lattice_angstrom": [[4.007, 4.007, 0.0], [-12.022, 8.015, 0.0], [-2.43, 0.825, 41.252]], "species": ["Pb", "Pb", "Rh", "Rh", "Rh", "Rh", "Rh", "Pb", "Rh", "Rh", "Rh", "Rh", "Se", "Pb", "Pb", "Pb", "Pb", "Pb", "Se", "Se", "Se", "Se", "Se", "Zn", "Zn", "Zn", "Zn", "Zn", "Se", "Se", "Se", "Se", "Se", "Zn", "Zn", "Zn", "Zn", "Zn", "Se", "Se", "Se", "Se", "Se", "Zn", "Zn", "Zn", "Zn", "Zn", "Se", "Se", "Se", "Se", "Se", "Zn", "Zn", "Zn", "Zn", "Zn", "Se", "Se", "Se", "Se", "Se", "Zn", "Zn", "Zn", "Zn", "Zn", "Se", "Se", "Se", "Se", "Se", "Zn", "Zn", "Zn", "Zn", "Zn", "Se", "Se", "Se", "Se", "Se", "Zn", "Zn", "Zn", "Zn", "Zn", "Se", "Se", "Se", "Se", "Se", "Zn", "Zn", "Zn", "Zn", "Zn", "Se", "Se", "Se", "Se", "Se", "Pb", "Pb", "Pb", "Pb", "Pb", "Pb", "Se", "Rh", "Rh", "Pb", "Rh", "Rh", "Rh", "Rh", "Rh", "Rh", "Rh", "Pb", "Pb", "Pb", "Pb", "Pb", "Pb", "Pb", "Pb", "Rh", "Rh", "Rh", "Rh", "Rh", "Rh", "Rh", "Rh", "Rh", "Pb", "Pb", "Pb", "Pb", "Pb", "Pb", "Pb", "Pb", "Pb"], "cartesian_positions_angstrom": [[2.133, 3.499, -15.793], [-8.554, 6.191, -15.827], [-2.568, 2.085, -16.146], [-1.071, 6.932, -15.986], [-7.254, 10.852, -15.938], [-9.201, 8.834, -15.606], [-6.584, 8.2, -15.957], [-3.199, 4.945, -15.87], [-0.618, 4.276, -16.111], [-3.814, 7.603, -15.949], [-5.835, 5.596, -15.616], [0.129, 1.61, -15.795], [-1.285, 2.876, -14.205], [-11.05, 8.251, -13.563], [-5.019, 7.369, -13.526], [-5.788, 3.8, -13.515], [-7.816, 8.498, -13.172], [0.946, 4.11, -12.683], [-8.117, 6.037, -11.59], [-4.07, 5.743, -11.432], [-0.021, 6.202, -11.283], [-8.096, 10.34, -11.181], [0.018, 1.945, -11.174], [-6.106, 6.006, -10.08], [-2.08, 5.997, -9.963], [-5.966, 10.057, -9.977], [-2.068, 2.074, -9.817], [-10.049, 9.985, -9.73], [-6.022, 8.002, -8.603], [-2.073, 8.038, -8.574], [-2.034, 4.068, -8.448], [1.991, 4.045, -8.426], [-9.984, 7.963, -8.423], [-4.047, 8.009, -7.132], [-4.093, 4.04, -7.111], [-7.948, 8.0, -7.079], [-12.012, 8.009, -7.046], [-0.024, 4.04, -7.038], [-0.001, 2.014, -5.658], [-8.011, 5.991, -5.676], [-8.009, 10.001, -5.659], [-0.012, 6.053, -5.663], [-4.023, 6.028, -5.679], [-6.011, 10.018, -4.25], [-2.004, 6.011, -4.25], [-6.011, 6.011, -4.25], [2.004, 2.004, -4.25], [-2.004, 2.004, -4.25], [-10.018, 8.014, -2.834], [-2.004, 8.014, -2.834], [-6.011, 8.014, -2.834], [2.004, 4.007, -2.834], [-2.004, 4.007, -2.834], [-4.007, 8.014, -1.417], [0.0, 4.007, -1.417], [-4.007, 4.007, -1.417], [-8.014, 8.014, -1.417], [0.0, 0.0, -1.417], [-8.014, 6.011, 0.0], [0.0, 6.011, 0.0], [-4.007, 6.011, 0.0], [-8.014, 10.018, 0.0], [0.0, 2.004, 0.0], [-2.004, 6.011, 1.417], [2.004, 2.004, 1.417], [-2.004, 2.004, 1.417], [-6.011, 6.011, 1.417], [-6.011, 10.018, 1.417], [-2.004, 8.014, 2.834], [2.004, 4.007, 2.834], [-2.004, 4.007, 2.834], [-6.011, 8.014, 2.834], [-10.018, 8.014, 2.834], [0.0, 4.007, 4.25], [-8.014, 8.014, 4.25], [0.0, 0.0, 4.25], [-4.007, 4.007, 4.25], [-4.007, 8.014, 4.25], [0.012, 6.001, 5.671], [-8.042, 10.027, 5.675], [-0.005, 1.999, 5.665], [-4.008, 6.012, 5.656], [-8.031, 6.015, 5.662], [-6.017, 6.022, 7.06], [-2.007, 5.97, 7.072], [-6.03, 10.068, 7.078], [-1.989, 1.962, 7.102], [1.973, 2.021, 7.112], [-5.976, 3.998, 8.432], [-6.077, 8.044, 8.451], [-1.992, 3.969, 8.5], [-10.06, 8.04, 8.536], [1.977, 3.996, 8.569], [-4.018, 8.053, 9.749], [-4.007, 3.814, 9.911], [-8.045, 8.169, 9.942], [-0.041, 4.077, 10.001], [-8.04, 11.958, 10.01], [-3.808, 5.997, 11.057], [-8.172, 6.033, 11.178], [-0.132, 1.999, 11.364], [-0.068, 5.993, 11.5], [-7.874, 10.033, 11.507], [-5.933, 5.937, 12.701], [1.91, 2.028, 13.286], [-5.133, 8.755, 13.899], [-1.42, 0.975, 13.838], [-2.339, 6.86, 13.751], [-3.149, 3.674, 13.944], [-8.036, 8.02, 14.472], [0.477, 1.654, 15.679], [-8.511, 6.318, 16.068], [-0.255, 4.355, 16.101], [-2.159, 2.378, 16.16], [-9.029, 9.07, 16.434], [-3.621, 7.736, 16.186], [-0.893, 7.009, 16.134], [-2.928, 5.11, 16.316], [2.32, 3.68, 16.461], [-6.4, 8.234, 16.452], [-7.062, 11.061, 16.271], [-5.632, 5.67, 16.159], [1.848, 2.158, 18.647], [-4.779, 8.867, 18.501], [-3.36, 3.48, 18.416], [-7.917, 7.889, 18.625], [-2.469, 6.669, 18.474], [-1.13, 1.269, 18.528], [0.376, 1.6, 20.901], [-6.28, 8.296, 20.814], [-0.895, 7.018, 20.698], [-8.907, 9.15, 20.912], [-3.568, 7.834, 20.735], [-2.202, 2.474, 20.781], [-8.445, 6.435, 20.87], [-3.022, 5.086, 20.658], [2.263, 3.769, 20.861], [-7.02, 11.042, 20.882], [-5.63, 5.724, 20.74], [-0.3, 4.398, 20.772], [1.85, 2.165, 23.122], [-4.716, 8.898, 23.112], [-3.42, 3.496, 23.007], [-7.814, 7.926, 23.13], [-2.523, 6.596, 22.898], [-1.182, 1.281, 23.194]]}}], "notes_on_the_results": {"notes": ["in cells 1, 2 and 3 the two interfaces together are rich in the semiconductor's anions, as the search could choose among a face's endings and add atoms; a real contact with fewer to draw on could have another barrier", "in 1 of its 3 cells the two crystals have mixed, so the interface isn't abrupt: the barrier there is that of the mixed layer found, and not of the contact's own crystal and face, and the interface energy includes the heat of that reaction, as far as this thin cell and short search let it go", "the search could add or remove atoms at the chemical potentials given, as if from a reservoir, and the interface energy includes what that gained; had the two crystals been their only source, with pure elements left over, the same cells would give 1.22 J/m², or less if those elements reacted in turn", "the calculated gap is 0.2 to 0.4 eV narrower than the measured one"]}, "run_times": ["structure search with the learned potential PET-MAD, 3 runs (146 to 184 atoms): 539 to 848 s each on 16 vCPUs (AMD EPYC).", "r²SCAN relaxation in our DFT code, 2 runs (176 to 184 atoms): 760 to 1,526 s each on 60 vCPUs (Intel Xeon).", "r²SCAN single point in our DFT code (184 atoms): 1,003 s on 60 vCPUs (AMD EPYC).", "r²SCAN single point in our DFT code, 2 runs (146 to 176 atoms): 141 to 180 s each on 60 vCPUs (AMD EPYC).", "r²SCAN relaxation in our DFT code (146 atoms): 347 s on 16 vCPUs (AMD EPYC)."]}